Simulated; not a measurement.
{"formula": "Y3AuTe2", "space_group": "Fddd", "property": "Bader charges", "method": {"name": "r²SCAN+rVV10, with Bader's analysis of the density", "program": "our DFT code", "known_error": "In our tests on over 100 crystals, our DFT code's and VASP's mean charges of an element differed by 0.01 e in the median, and by about 0.3 e at most, in perchlorates, where our DFT code's match a calculation with all the electrons."}, "notes": ["A Bader charge is not an oxidation state: in a salt it's usually smaller, and in an alloy it also counts how the atoms share the space.", "Our own script averages the atoms' charges, and gives any maximum of the density on a bond between two like atoms of a non-metal or metalloid to those atoms.", "Electrons between the atoms, as in an electride, count as an atom's unless the density has a maximum there.", "The values leave out spin–orbit coupling."], "structure": {"origin_choice": 2, "cell": {"a": 8.725, "b": 12.165, "c": 25.472}, "sites": [["Y", "16e", 0.3528, 0.125, 0.125], ["Y", "32h", 0.1137, 0.3644, 0.2125], ["Au", "16g", 0.125, 0.125, 0.0415], ["Te", "16g", 0.125, 0.125, 0.3785], ["Te", "16g", 0.125, 0.125, 0.545]], "relaxed_in": "r²SCAN+rVV10", "starting_structure": "a calculated one from the Alexandria database"}, "values": {"mean_charges_e": {"Y": 1.73, "Au": -2.24, "Te": -1.47}, "mean_basin_volumes_Å3": {"Y": 16.6, "Au": 38.1, "Te": 40.5}}, "ground_state": {"method": "r²SCAN+rVV10", "program": "our DFT code", "energy_above_hull_meV_per_atom": 45, "magnetic_order": "none"}, "run_times": {"this_property": ["Our DFT code, r²SCAN+rVV10 single point with Bader charges (24 atoms, 135 k-points): 59 s on 16 vCPUs (Intel Xeon)."]}}